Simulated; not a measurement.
{"material": "amorphous Al₅₁Si₃₉K₁₀ oxide", "nominal_atomic_percent": {"Al": 19.65, "K": 3.85, "O": 61.46, "Si": 15.03}, "how_its_cells_were_made": "The learned potential PET-MAD-S 1.6 cooled 6 melts of about 102 atoms (starting temperature 3800 to 4300 K) at 84 to 94 K/ps, with its pressure corrected to DFT's, to 45% of their starting temperature, and then to 300 K in a few ps. VASP, in r²SCAN+rVV10 without spin, then relaxed each glass's atoms and volume at 0 K. Springs kept the hot anions from pairing. So fast a quench leaves more disorder than a real glass has, and the composition may really crystallise or unmix.", "cells": 6, "density": {"method": "The volume that VASP's r²SCAN+rVV10 gave after the learned potential's quench.", "known_error": "It was 4% from the measured density (root mean square) in 45 oxide glasses and dense films.", "g_per_cm3": 2.52}, "thermal_conductivity": {"method": "Calculated by the harmonic theory of Allen and Feldman, in r²SCAN+rVV10 without spin, by our plane-wave PAW DFT code. That relaxed each cell's atoms again at its volume, to 0.003 eV/Å, and found its force constants by perturbation theory, at 500 eV and Γ. They were interpolated to 4×4×4 wavevectors, with the long-ranged forces of the Born charges. A mode's diffusivity sums its couplings to the others by the heat flux, and we gave that sum's delta function a Gaussian's standard deviation of 1.4 meV, which is four spacings of the lower half of the modes. The modes have Bose–Einstein statistics, and the structure is frozen at every temperature. Anharmonicity, the long free paths of sound waves, any electrons' heat and a film's interfaces are left out.", "known_error": "It usually reads low, and it failed its check on films. For about 55 bulk oxide glasses at room temperature, it gave a median 0.8 of the measured value, and 0.65 to 1.1 for eight in ten. About a quarter of those were measured as diffusivities, which we multiplied by our own heat capacities. For 19 oxide and nitride films the median was 0.8 too, but that range was 0.5 to 1.6, and it predicted the changes between one laboratory's films no better than assuming none. In–Zn and In–Ga–Zn oxides read 0.45 to 0.75, and no oxide of Hf or Zr could be checked. Other temperatures are nearly unchecked, and the cold values can be much lower still, as Si₃N₄'s was at 100 K.", "numerical_tests": "In tests on three to fourteen oxide cells each, other k-points, a higher cutoff or HSE06 moved the value at 300 K by under 2%. Twice the atoms moved Al₂O₃'s by 2%, and SiO₂'s by −1 ± 8%. VASP's force constants, with our own sum, agreed within 3% in two cells.", "at_300_k_w_per_m_k": 0.912, "its_standard_error_over_the_cells": 0.03, "by_cell_at_300_k_w_per_m_k": {"1": 0.951, "2": 0.848, "3": 0.841, "4": 0.859, "5": 0.998, "6": 0.977}, "thermal_diffusivity_at_300_k_mm2_per_s": 0.476, "by_temperature_w_per_m_k": {"100 K": 0.431, "150 K": 0.615, "200 K": 0.747, "250 K": 0.842, "300 K": 0.912, "400 K": 1.01, "500 K": 1.06, "600 K": 1.1}}, "minimum_thermal_conductivity": {"method": "Cahill and Pohl's formula, for comparison, with the speeds of sound from Voigt's averages of VASP's r²SCAN+rVV10 elastic constants. For those a learned potential proposed how the ions follow a strain.", "known_error": "For about 75 oxides and nitrides, the value at 300 K was a median 1.0 times the measured one, and 0.7 to 1.6 for eight in ten. Such cells' Young's moduli average about a fifth under the measured ones, so the speeds are probably a tenth low.", "longitudinal_and_transverse_speeds_km_per_s": [6.25, 3.55], "at_300_k_w_per_m_k": 1.1, "at_high_temperature_w_per_m_k": 1.3}, "thermodynamics": {"method": "Our harmonic sums over the same r²SCAN+rVV10 modes of our DFT code, at constant volume.", "known_error": "They weren't checked against measurements. They leave out anharmonicity, expansion, the glass transition and the configurational entropy.", "heat_capacity_j_per_g_k": {"100 K": 0.279, "150 K": 0.433, "200 K": 0.562, "250 K": 0.67, "300 K": 0.758, "400 K": 0.888, "500 K": 0.972, "600 K": 1.03}, "vibrational_entropy_at_300_k_j_per_k_and_mole_of_atoms": 15.3, "zero_point_energy_mev_per_atom": 93.8}, "vibrations": {"method": "Our sums over the same harmonic r²SCAN+rVV10 modes and Allen–Feldman diffusivities of our DFT code, with the cells pooled. A participation ratio is 1 where all atoms share a mode's energy equally.", "known_error": "They weren't checked against measurements. In four cells of various glasses, VASP's wavenumbers agreed within about 5 cm⁻¹ (root mean square). So small a cell describes the lowest band poorly, and overstates a localised mode's participation ratio.", "columns": ["per cent of the modes", "their mean diffusivity in mm²/s", "per cent of the conductivity at 300 K", "their mean participation ratio at Γ", "per cent of the infrared intensity at Γ, by the Born charges of every cell"], "by_wavenumber_per_cm": {"0 to 100": [6.5, 0.702, 14.8, 0.19, 0.6], "100 to 200": [13.4, 0.641, 27.2, 0.42, 1.3], "200 to 300": [13.1, 0.56, 21.6, 0.47, 3.2], "300 to 400": [12.9, 0.461, 15.7, 0.46, 5.8], "400 to 500": [10.4, 0.344, 8.2, 0.45, 8.6], "500 to 600": [7.5, 0.307, 4.4, 0.35, 6.4], "600 to 700": [7.6, 0.301, 3.6, 0.32, 9.1], "700 to 800": [8.6, 0.226, 2.4, 0.29, 13.0], "800 to 900": [3.9, 0.121, 0.5, 0.12, 9.6], "900 to 1000": [5.0, 0.111, 0.4, 0.1, 13.5], "1000 to 1100": [7.0, 0.186, 0.7, 0.14, 19.9], "1100 to 1200": [3.7, 0.231, 0.4, 0.1, 8.3], "1200 to 1300": [0.2, 0.089, 0.0, 0.03, 0.6]}}, "dielectric_response": {"method": "Perturbation theory in r²SCAN+rVV10 by our DFT code, on a shifted 2×2×2 mesh, with the ions' part from the harmonic modes at Γ. One soft mode can dominate that part in a cell, so these are medians over every cell.", "known_error": "These weren't themselves checked against measurements. In 356 oxide cells both constants were a median 2% above those of a method in VASP, whose static constant erred by about 25% against measured oxides. That one was 1.6 to 1.8 times too high for five of nine films with much La or Zr, and only 0.4 to 0.6 of the four highest measured constants, those of Nb₂O₅, SrTa₂O₆, LaLuO₃ and a bismuth borate.", "electronic_dielectric_constant": 2.37, "static_dielectric_constant": 6.26, "mean_born_charges_e": {"Al": 2.64, "K": 1.2, "O": -1.67, "Si": 3.07}}, "run_times": ["r²SCAN+rVV10 relaxation, perturbation theory with a field and Allen–Feldman sums in our DFT code, 6 runs (101 to 104 atoms): 386 to 506 s each on 16 vCPUs (AMD EPYC)."]}